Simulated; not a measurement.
{"formula": "Ga4AlSb5", "space_group": "R3m", "property": "point defect", "of": {"defect": "Si on Al's site"}, "method": {"name": "HSE06 supercell at one k-point, with the atoms held where r²SCAN+rVV10 left them after a search in PBEsol, and corrected for its size", "program": "VASP 6.6.1, with our DFT code for the band gap and the permittivities, and pydefect 0.10.1 for the correction", "known_error": "Twenty donors' levels were 0.13 eV from measured ones on average, but the eight deeper than 0.1 eV were 0.3 off and the worst 1.2."}, "notes": ["Charges from +1 to −1 were calculated, in a supercell of 70 atoms whose images lie 11.4 Å apart. There, at one mean-value k-point, away from Γ, VASP relaxed eleven defect structures with PBEsol, and then, with r²SCAN+rVV10, the best at each charge that the defect held. A relaxation stops, often at its first step in the second functional, once it is predicted to gain under 4 meV more in the first or 8 meV in the second, and that gain is counted. One that runs out of steps may have up to 50 meV left. The size correction (after Kumagai and Oba) uses a static permittivity of 15.0 to 15.2 by axis.", "Only the nearest neighbours are listed, so longer bonds may be left out.", "A shallow level's depth isn't the hybrid's own, since the model takes its mass and permittivity from the study in r²SCAN.", "The remaining notes are on the crystal's structure and ground state.", "Without spin–orbit coupling, a narrow gap in r²SCAN+rVV10 of a compound of Sb, Te, Hg or Tl can be too wide as well as too narrow.", "With spin–orbit coupling a gap in r²SCAN+rVV10 is usually too narrow, so it needn't be nearer the real one than the gap without."], "caution": "Some of these results are doubtful; see the notes after them.", "structure": {"cell": {"a": 4.325, "c": 52.961}, "sites": [["Ga", "3a", 0, 0, 0], ["Ga", "3a", 0, 0, 0.2004], ["Ga", "3a", 0, 0, 0.3998], ["Ga", "3a", 0, 0, 0.6002], ["Al", "3a", 0, 0, 0.8], ["Sb", "3a", 0, 0, 0.0499], ["Sb", "3a", 0, 0, 0.2503], ["Sb", "3a", 0, 0, 0.4498], ["Sb", "3a", 0, 0, 0.6501], ["Sb", "3a", 0, 0, 0.8504]], "relaxed_in": "r²SCAN+rVV10", "starting_structure": "a guess, made by putting other elements into another crystal's structure, and relaxing or resizing it with learned potentials"}, "values": {"host_band_gap_eV": 0.96, "stable_charges": [1, 0], "transition_levels": [{"charges": "+1/0", "above_valence_band_eV": 0.96, "below_conduction_band_eV": 0.0, "kind": "shallow donor"}]}, "ground_state": {"method": "r²SCAN+rVV10", "program": "our DFT code", "energy_above_hull_meV_per_atom": 1, "magnetic_order": "none"}, "notes_on_the_results": {"notes": ["VASP then ran HSE06 on three of the defect's structures and on the perfect cell, with the atoms held. Those are the states that were stable in r²SCAN or might become so, and the hybrid hasn't tested any other charge. The valence-band top is the perfect cell's highest level, moved by r²SCAN's step from its k-point to the true top, and the gap of 1.0 eV is HSE06's by our DFT code. These values leave out spin–orbit coupling, which narrows the ground state's gap by 0.21 eV.", "As the Fermi level rises through the gap, the defect's charge goes from +1 to 0. (+1/0) is shallow: no deeper state of its electron was found, and a hydrogen-like model with a calculated band mass of 0.078 free-electron masses binds it by under 0.01 eV. No negative state was found to be stable in the gap (though the crossing (+1/−1) lies only 0.35 eV inside the conduction band).", "Counting from the valence-band top, the study from r²SCAN+rVV10's energies, in the same gap, has (+1/0) shallow, under 0.01 eV from the conduction-band bottom by a hydrogen-like model.", "At a charge of +1, it has 4 Sb at 2.60 to 2.63 Å, where Al had 4 Sb at 2.66 Å.", "In HSE06 some of the charge is in a band at a charge of 0, so that state is left out.", "At a charge of −1 the extra electrons spread widely from each of the search's usual starting structures that settled in PBEsol, whose conduction band lies too low. So four distorted starting structures were relaxed again at a k-point where that band lies 0.47 eV higher. The lowest structure that kept those electrons localised was relaxed in r²SCAN+rVV10 at the usual k-point, and kept them there too.", "These further numbers aren't settled. A state at a charge of 0 isn't counted, since some of the charge is in a band. If it is counted, then by HSE06's own states, at +1, 0 and −1, (+1/0) lies 0.11 eV inside the conduction band. The energy of so spread an electron depends on the cell. At its one k-point, the perfect crystal's lowest empty level lies 0.37 eV above the conduction-band bottom, and the electron gains up to 0.07 eV by exchange with itself."]}, "run_times": {"this_property": ["Our DFT code, r²SCAN single point, 2 runs (10 atoms): 9 s (49 k-points) and 15 s (169 k-points) on 4 vCPUs (AMD EPYC).", "Our DFT code, r²SCAN single point with band energies, 3 runs (10 atoms, 100 k-points): from 14 s (bands at 7 k-points) to 27 s (bands at 55 k-points) on 4 vCPUs (AMD EPYC), summing to 57 s.", "Our DFT code, HSE06 single point with band energies (10 atoms, 64 k-points, bands at 2 k-points): 2.0 min on 16 vCPUs (AMD EPYC).", "Our DFT code, r²SCAN DFPT Γ-point phonons, permittivity and Born charges with their ground state (10 atoms, 169 k-points, further k-points of its own for the field's response): 4.4 min on 16 vCPUs (AMD EPYC).", "pydefect, finite-size charge corrections, 13 runs: 2 to 3 s each on 4 vCPUs (AMD EPYC), summing to 27 s.", "Its runs, timed or not, include those on the perfect crystal, and the semilocal search for the defect's structures."]}}